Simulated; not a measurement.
{"formula": "Cs3HgBr5", "space_group": "Pnma", "property": "refractive index and optical absorption", "method": {"name": "r²SCAN+rVV10 by independent particles, moved to HSE06's gap, without excitons, local fields, phonons or spin–orbit coupling", "program": "dft", "known_error": "In our tests on 54 crystals with direct gaps over 1.2 eV, it missed the refractive index measured below the gap by 3% on average, while Abbe numbers were about a quarter too high, and absorption near the edge was often only half the measured."}, "notes": ["If p, d or f levels of Hg form a band edge, spin–orbit coupling mixes them, which can brighten a weak or forbidden transition, though not one that parity forbids, and can shrink the spread between polarisations.", "The onsets share the error of HSE06's gap. In our tests on 150 semiconductors to which it gave 1 to 4 eV, HSE06 missed the measured gap by 0.3 eV on average, and was up to about 1 eV too narrow in ionic ones.", "The remaining notes are on the crystal's structure and ground state.", "The gap of a halide in r²SCAN+rVV10 is typically 25 to 35% too narrow, by our tests.", "With spin–orbit coupling a gap in r²SCAN+rVV10 is usually too narrow, so it needn't be nearer the real one than the gap without."], "caution": "Some of these results are doubtful; see the notes after them.", "values": {"refractive_index_at_long_wavelengths": 1.78, "electronic_permittivity": 3.18, "refractive_index_at_589_nm": 1.83, "refractive_index_at_589_nm_by_polarisation": {"along a": 1.81, "along b": 1.85, "along c": 1.83}, "birefringence_at_long_wavelengths": 0.042, "birefringence_at_589_nm": 0.044, "abbe_number": 22, "onset_of_direct_absorption_at_1_per_μm_eV": 3.7, "onset_above_band_gap_eV": 0.08, "onset_of_direct_absorption_at_10_per_μm_eV": 4.1, "direct_absorption_at_589_nm_per_μm": 0, "efficiency_of_an_ideal_solar_cell_0.5_μm_thick_by_direct_absorption_percent": 0.6}, "structure": {"cell": {"a": 9.189, "b": 11.205, "c": 13.847}, "sites": [["Cs", "4c", 0.0756, 0.25, 0.0511], ["Cs", "8d", 0.0786, 0.0162, 0.3308], ["Hg", "4c", 0.1996, 0.25, 0.6113], ["Br", "4c", 0.1226, 0.25, 0.7939], ["Br", "4c", 0.321, 0.25, 0.2619], ["Br", "4c", 0.4557, 0.25, 0.9944], ["Br", "8d", 0.188, 0.545, 0.0641]], "relaxed_in": "r²SCAN+rVV10", "starting_structure": "a measured one from the Crystallography Open Database"}, "ground_state": {"method": "r²SCAN+rVV10", "program": "dft", "energy_above_hull_meV_per_atom": 0, "magnetic_order": "none"}, "notes_on_the_results": {"notes": ["Every transition is moved up by 0.76 eV, which makes the least direct gap 3.62 eV, as in HSE06. That is also its band gap.", "The transition across r²SCAN+rVV10's least direct gap, at Γ, is weak: its Kane energy 2|p|²/m is 0.61 eV, as a mean over polarisations (0.00 along a, 0.00 along b and 1.8 along c). The first transition at that point whose mean Kane energy is 1 eV or more lies 0.59 eV higher.", "Some polarisation reaches 1 per μm at 3.63 eV, and at 3.93 eV all of them do, a spread of 0.29 eV. By axis, it is first reached at 3.73 eV along a, 3.93 eV along b and 3.63 eV along c.", "Up to 11 eV, the mean ε₂, smoothed by 0.1 eV, has peaks of 2.0 at 4.7 eV, 1.8 at 5.9 eV, 4.2 at 7.9 eV and 3.9 at 9.8 eV.", "Spin–orbit coupling, which is left out, narrows the least direct gap by 0.12 eV, and may move the onsets by as much.", "The remaining notes are on the crystal's structure and ground state.", "The ground state's band edges weren't searched for again with spin–orbit coupling, so its gap with that may be too wide."]}, "run_times": {"this_property": ["HSE06 single point with band energies (36 atoms, 4 k-points, bands at 6 k-points): 52 s on 32 vCPUs (AMD EPYC).", "r²SCAN+rVV10 single point with independent-particle optics (36 atoms, 18 k-points, 401 bands, k·p interpolation between the k-points): 84 s on 16 vCPUs (AMD EPYC).", "r²SCAN+rVV10 single point with independent-particle optics (36 atoms, 18 k-points, 1 k-point for the optics, 92 empty bands): 52 s on 16 vCPUs (AMD EPYC).", "Together these used 64 vCPU-minutes."]}}